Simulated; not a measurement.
{"property": "core-level binding energies and their shifts (XPS)", "surface": "bare Cu(111)", "species": "HfF4 (hafnium tetrafluoride), adsorbed whole. Its Hf is bonded to 2 Cu of the surface; 2 of its F are each bonded to 1 Cu of the surface.", "structure_from": "r²SCAN+rVV10 in our DFT code relaxed it, after a search with a learned potential. It's the lowest structure found in which the adsorbate stays whole, and its reactions, which may lead lower, weren't searched for. In that functional it lies at -0.65 eV from the clean slab and the free adsorbate.", "series": ["Core levels after adsorption of compounds of Hf on bare Cu(111), changing the ligands", "Core levels after adsorption of the compounds MF4 on bare Cu(111), changing the central atom M", "Core levels after adsorption of HfF4 on the close-packed faces of bare metals, changing the metal", "Core levels after adsorption of HfF4 on the metals, nitrides and oxides that meet in selective deposition, changing the surface"], "slab": "The slab was cut from the bulk crystal, with 4 atomic layers. The lowest 2 are held at the bulk's places. Here its cell has 64 Cu, Hf and 4 F in all, on 0.88 nm², which makes 1.14 of the added species per nm².", "definition": "A binding energy is the energy that takes one electron out of that atom's core shell, with the other electrons relaxed and the nuclei held, as in the main line of an X-ray photoelectron spectrum (XPS). It counts from the Fermi level. For a shift from a gas, the clean face's work function is added. A shift is this line less the other, so that a positive one is a higher binding energy. Its initial-state part is the change in the depth of the shell's Kohn–Sham level without a hole, and its final-state part is the rest, which is negative where the hole is better screened. Satellites, multiplets and vibrations are left out.", "method": "Plane-wave PAW DFT in VASP 6.6.1, in r²SCAN, RPBE and PBEsol, all on that one structure, with a cutoff of 450 eV, real-space projectors, Gaussian smearing of 0.15 eV, a shifted 4×4 mesh, and the Coulomb kernel cut off across the vacuum. The PAW files are Cu, Hf_sv_GW and F. Each energy is the difference of two self-consistent total energies, with and without the hole (ΔSCF). The hole is spherical and has no spin, and the rest of the core is frozen. The runs have no spin. The electron goes to the Fermi level. Our own classical correction, for a charge and its mirror image with the calculated dipole, takes out the repulsion of the hole's periodic images. Charges are Bader's, from critic2, and count the hole's own. They're only a rough guide to a shift, since a hole makes its atom's basin swell, and the border between two atoms of one element moves easily. So a species' gain of Bader electrons overstates what the hole draws from the slab, most of all where its atom is bonded to the surface. A bond here is a distance within about 0.4 Å of the sum of two covalent radii.", "scale": "The calculation gives only differences, so each functional is made to match one measured line of each element, which no shift depends on: Hf 4f7/2 at 14.2 eV from the Fermi level in hafnium (as given by the X-Ray Data Booklet); F 1s at 694.31 eV in HF gas (as given by Beach, 1985); Cu 2p3/2 at 932.7 eV from the Fermi level in copper (as given by the X-Ray Data Booklet).", "known_errors": "Our lab check was on faces of metals, clean and with atoms or small molecules. r²SCAN missed 19 measured shifts of the substrate's own top atoms by 0.07 eV on average, or 20% of their mean size (RPBE by 0.06 eV and PBEsol by 0.06 eV), and by 0.1 at most, and had the right sign in 15 of the 15 of 0.2 eV or more. It missed 34 binding energies by 0.20 eV on average, or 0.05% (RPBE by 0.26 eV and PBEsol by 0.27 eV), and by 0.7 at most. In a change of those from one species or surface to another it missed by 0.29 eV, or 23% of the changes' mean size. That met our own marks. It had no case like this one, with such a species on this sort of substrate, so these values' errors may be larger. A transition metal's own line in a compound is less sure: r²SCAN missed 6 measured shifts of Ti, Cr, Fe and Co between gases by 0.45 eV on average, or 18% (HSE06 by 0.30 eV). The scale of Hf is set in a metallic crystal, and carries over to other materials less well. On such scales r²SCAN's binding energies of gases were off from measurements by -0.1 to +0.1 eV for Sn, -1.2 to -0.3 eV for Ti, -1.1 to -0.3 eV for Cr, +0.3 to +0.4 eV for Fe and +0.2 to +0.9 eV for Co (at most 0.3%), and no other element was tested. A distance between such a line and another element's has that error too, and shifts between like compounds should be surer. On the molecules by which we chose the PAW files, r²SCAN's shifts differed on average from those of all-electron PySCF, whose whole core relaxes, by 0.04 eV for Hf (2%; 3 molecules; 0.25 eV in the final-state part alone), 0.03 eV for F (3%; 8 molecules; 0.01 eV in the final-state part alone) and 0.09 eV for Cu (16%; 3 molecules; 0.10 eV in the final-state part alone). In tests on Al, Cu or Ru, a line moved by 0.02 eV on average and 0.07 at most with the holes twice as far apart, at the same coverage (6 holes, in PBEsol); by 0.01 eV on average and 0.02 at most with a finer k-mesh (6 holes, in PBEsol); by 0.04 eV on average and 0.14 at most with a cutoff of 600 eV and exact projectors (6 holes, in r²SCAN). At the top of a tall species the holes' distance moved one by 0.11 eV. No thicker slab of a metal was tested. No shift of a surface species from a free molecule was checked against measurements, and such a one also has the error of the face's vacuum level. The lines are for this coverage, and include the field of the species in the other cells. In three PBEsol tests outside metals, a quarter of the coverage moved a line by 0.14 to 0.37 eV, or 14 to 27% of the species' change to the vacuum level. A line also depends on its structure: bonds 0.02 Å shorter moved one molecule's Hf 4f by 0.22 eV.", "substrate": {"about": "Its own lines are of a hole in a supercell of 64 atoms of the bulk crystal, at the slab's calculated lattice. The scales' crystals have lattices of their own, so even a pure metal's line can differ a little from the one that sets its scale.", "binding_energy_eV": {"Cu 2p3/2": {"r²SCAN": 932.8, "RPBE": 932.81, "PBEsol": 932.81}}, "clean_face's_work_function_eV": {"r²SCAN": 4.85, "RPBE": 4.61, "PBEsol": 4.92}, "work_function_with_the_species_in_r²SCAN_eV": 5.69}, "lines": [{"line": "Hf 4f7/2", "atom": "Hf1", "which_is": "Hf in HfF4, bonded to 4 F, and to 2 Cu of the surface", "atoms_like_it_with_itself": 1, "bond_lengths_ang": {"F": [1.88, 1.88, 1.99, 1.99], "surface Cu": [2.94, 2.95]}, "height_over_the_clean_face's_outermost_heavy_atom_ang": 2.6, "binding_energy_eV": {"r²SCAN": 16.53, "RPBE": 16.4, "PBEsol": 16.27}, "shifts": [{"from": "free HfF4's Hf bonded to 4 F", "eV": {"r²SCAN": -3.83, "RPBE": -3.8, "PBEsol": -3.66}, "initial-state_part_in_r²SCAN_eV": -0.52, "final-state_part_in_r²SCAN_eV": -3.31}], "in_r²SCAN": {"bader_charge_without_and_with_the_hole_e": [2.58, 2.45], "species'_gain_of_bader_electrons_with_the_hole": 0.9, "correction_for_the_hole's_images_already_included_eV": -0.03}}, {"line": "F 1s", "atom": "F2", "which_is": "F in HfF4, bonded to Hf, and to Cu of the surface", "atoms_like_it_with_itself": 2, "bond_lengths_ang": {"Hf": [1.99], "surface Cu": [2.15]}, "height_over_the_clean_face's_outermost_heavy_atom_ang": 2.2, "binding_energy_eV": {"r²SCAN": 684.13, "RPBE": 684.11, "PBEsol": 684.15}, "shifts": [{"from": "free HfF4's F bonded to Hf", "eV": {"r²SCAN": -3.61, "RPBE": -3.7, "PBEsol": -3.55}, "initial-state_part_in_r²SCAN_eV": -0.63, "final-state_part_in_r²SCAN_eV": -2.98}], "in_r²SCAN": {"bader_charge_without_and_with_the_hole_e": [-0.74, -0.04], "species'_gain_of_bader_electrons_with_the_hole": 0.4, "correction_for_the_hole's_images_already_included_eV": -0.05}}, {"line": "F 1s", "atom": "F3", "which_is": "F in HfF4, bonded to Hf", "atoms_like_it_with_itself": 2, "bond_lengths_ang": {"Hf": [1.88]}, "height_over_the_clean_face's_outermost_heavy_atom_ang": 3.7, "binding_energy_eV": {"r²SCAN": 684.71, "RPBE": 684.73, "PBEsol": 684.71}, "shifts": [{"from": "free HfF4's F bonded to Hf", "eV": {"r²SCAN": -3.03, "RPBE": -3.08, "PBEsol": -2.98}, "initial-state_part_in_r²SCAN_eV": -0.79, "final-state_part_in_r²SCAN_eV": -2.24}], "in_r²SCAN": {"bader_charge_without_and_with_the_hole_e": [-0.67, 0.03], "species'_gain_of_bader_electrons_with_the_hole": 0.54, "correction_for_the_hole's_images_already_included_eV": -0.19}}, {"line": "Cu 2p3/2", "atom": "Cu4", "which_is": "surface Cu bonded to 9 Cu, and to F of the species", "atoms_like_it_with_itself": 2, "bond_lengths_ang": {"Cu": "2.51 to 2.57", "species F": [2.15]}, "height_over_the_clean_face's_outermost_heavy_atom_ang": 0.1, "binding_energy_eV": {"r²SCAN": 932.38, "RPBE": 932.38, "PBEsol": 932.39}, "shifts": [{"from": "the substrate's own line", "eV": {"r²SCAN": -0.42, "RPBE": -0.43, "PBEsol": -0.42}, "initial-state_part_in_r²SCAN_eV": -0.42, "final-state_part_in_r²SCAN_eV": 0.0}], "in_r²SCAN": {"bader_charge_without_and_with_the_hole_e": [0.17, 0.67], "correction_for_the_hole's_images_already_included_eV": 0.0}}, {"line": "Cu 2p3/2", "atom": "Cu5", "which_is": "surface Cu bonded to 9 Cu, and to Hf of the species", "atoms_like_it_with_itself": 2, "bond_lengths_ang": {"Cu": "2.46 to 2.53", "species Hf": [2.95]}, "height_over_the_clean_face's_outermost_heavy_atom_ang": -0.1, "binding_energy_eV": {"r²SCAN": 932.79, "RPBE": 932.8, "PBEsol": 932.79}, "shifts": [{"from": "the substrate's own line", "eV": {"r²SCAN": -0.01, "RPBE": -0.01, "PBEsol": -0.03}, "initial-state_part_in_r²SCAN_eV": -0.04, "final-state_part_in_r²SCAN_eV": 0.03}], "in_r²SCAN": {"bader_charge_without_and_with_the_hole_e": [-0.2, 0.26], "correction_for_the_hole's_images_already_included_eV": 0.0}}], "agreement_of_the_functionals": {"shifts_whose_sign_they_agree_on": 4, "shifts_whose_sign_they_disagree_on": 0, "other_shifts_within_0.1_eV_of_zero_in_one_or_more": 1, "their_mean_span": "0.09 eV, or 4% of the shifts' mean size"}, "clean_face's_top_atoms'_binding_energies_in_r²SCAN_eV": ["Cu bonded to 9 Cu, 0.0 Å deep: 932.48", "Cu bonded to 12 Cu, 2.0 Å deep: 932.77"], "structure": {"about": "In Å, with z along the outward normal. The atoms with lines are numbered, and the rest of the species and the slab's nearest atoms follow.", "cell_ang": [[10.07, 0.0, 0.0], [-5.035, 8.721, 0.0], [0.0, 0.0, 20.0]], "atoms": ["Hf1 0.00 0.00 0.00", "F2 0.01 1.96 -0.37", "F3 -1.55 0.01 1.07", "Cu4 0.00 2.16 -2.51", "Cu5 1.27 -0.01 -2.66", "F -0.02 -1.96 -0.38", "F 1.56 -0.01 1.06", "Cu 0.00 -2.19 -2.51", "Cu 1.26 -1.49 -4.63", "Cu 0.01 0.72 -4.64", "Cu 2.54 0.71 -4.64", "Cu -1.26 -0.01 -2.66", "Cu 3.78 -0.01 -2.59", "Cu 2.53 -2.19 -2.61", "Cu 2.54 2.16 -2.60", "Cu -1.24 2.88 -4.60", "Cu -2.53 2.16 -2.60", "Cu -1.26 4.36 -2.61", "Cu 1.26 4.36 -2.61", "Cu 1.26 2.88 -4.60", "Cu 2.50 6.53 -2.60", "Cu -1.24 -1.49 -4.63", "Cu 3.79 -1.47 -4.63", "Cu 3.77 4.34 -2.61", "Cu -3.77 4.34 -2.61"]}, "run_times": ["the ground state of a slab in VASP, in PBEsol and then RPBE and then r²SCAN (69 atoms): 1,836 s on 16 vCPUs (AMD EPYC).", "a core hole of a slab in VASP, in PBEsol and then RPBE and then r²SCAN, 5 runs (69 atoms): 2,026 to 2,365 s each on 16 vCPUs (AMD EPYC, Intel Xeon)."]}